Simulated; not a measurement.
{"subject": "Diffusion of one Ag adatom on hydroxylated α-Al₂O₃(0001), with 15.3 bridging OH per nm²", "series": ["Adatoms on hydroxylated α-Al₂O₃(0001), with 15.3 bridging OH per nm², in which the adatom changes"], "substrate": "The cell has Al₄₉H₂₁O₈₄ and one adatom, in 12.58 × 12.58 Å at 120°, and is 23.0 Å high. The slab was cut from the bulk crystal, with 4 Al–O₃–Al layers, of which the lowest is held. Each outer Al was replaced by three H. Its back is bare. Its lattice constants are r²SCAN+rVV10's. Its hydroxyls are in one of three equivalent ordered patterns, so any difference between directions belongs to that pattern, and not to the threefold crystal. The clean slab was relaxed in each semilocal method, also from one random shake, which found nothing lower by over 0.02 eV.", "method": {"r²SCAN+rVV10": "Plane-wave PAW in the DFT code, with a cutoff of 570 eV (the middle of a smooth one), 2 × 2 k-points centred on Γ, Gaussian smearing of 0.01 eV extrapolated to zero, and a dipole correction. Spin is collinear, with a free moment. Each site and saddle is converged to 0.03 eV/Å on DFT's own forces, and each saddle's DFT curvature along its path is negative or nearly zero, unless a doubt says otherwise. Forces had an SCF tolerance of 1e-6 eV an atom, which is looser than the default. Each energy had the default, and the program's search for lower electronic states.", "rev-vdW-DF2": "Converged in the same way in the same cell, with a cutoff of 510 eV. Its points began at r²SCAN+rVV10's, and it had no search of its own for other sites or paths.", "PBEsol": "Converged in the same way in the same cell, with a cutoff of 510 eV. Its points began at r²SCAN+rVV10's, and it had no search of its own for other sites or paths.", "HSE06+D3(BJ)": "Single points on r²SCAN+rVV10's structures, at 510 eV, with the search for lower electronic states. D3 has its published weights, under which its coefficients can jump along a path, so the barriers are HSE06's without it. Only each route's highest saddle was repeated.", "search": "The learned potential PET-MAD-S v1.6.0, corrected to this case's 60 r²SCAN+rVV10 points, proposed the structures. From 16 unlike places it found 1 site and traced 4 paths between sites. Exchange with the surface's atoms isn't covered. Every energy here is DFT's, but which sites a saddle joins, and the stability of each point in other directions, rest on that corrected potential. Two uncorrected potentials also relaxed starts on and between the surface's caps. DFT tried 4 proposals of theirs, which gave no site under the lowest until then. One more round let routes stop at minima beneath the surface that lie above the lowest site, and gave no clearly lower route on the corrected potential.", "left_out": "The energies have no zero-point or thermal part, and no spin–orbit coupling. The cell is neutral, and the surface has no defects but those named."}, "known_errors": ["Against 87 measured barriers on flat faces, mostly of metals, r²SCAN+rVV10's median error is 26% (0.08 eV), more often too high than too low, which misses our mark of 20%. Between cases that share an adatom or a substrate and differ by over 0.1 eV, it has the right order in 169 of 186 pairs, with a mean error of 47% of the mean difference. The measurements have errors too, and those of different laboratories sometimes differ severalfold. Only 9 of them aren't on metals (Ge(001), Si(001), TiO2(110), graphene), and there the median error is 31% (0.09 eV), or 26% in PBEsol.", "Against 26 measured adsorption energies of metal atoms, nearly all on metals, r²SCAN+rVV10's median error is 26% (0.53 eV; always guessing the measured median gives 15%), and it binds too strongly in 21. That misses our mark of 10%.", "A harder search from other starts, begun on another potential, was made for 19 random cases of this sort (4 slower ones, on the less symmetric faces above all, had not ended, and may do worse). It changed 1 of 18 barriers by over 0.03 eV (+0.12 eV), and 3 more had a value in only one of the searches. Rearranged structures are only met by chance, and it met one over 0.1 eV below the usual search's lowest in 4 of those cases. In one its lowest site was 0.1 eV (3%) lower.", "Thicker or wider slabs of this sort weren't tried with an adatom."], "meanings": "An adsorption energy is from the clean slab and the free atom, and is negative where the atom binds. A barrier for hopping is the highest saddle on the lowest route that was found from the adatom's lowest site to a copy of it, less that site's energy. A structure counts as rearranged, and not as a site, if an atom of the slab has left its place, or if the adatom lies over 2 Å below where it would touch the slab from above (by covalent radii). Hydrogen isn't counted in that height, and at a site the hydrogens may have turned, and one may have left its atom, by up to 4.2 Å.", "doubts": ["Some of these results are doubtful; see the notes after them."], "energies_eV": {"barrier for hopping, in the easiest direction": {"r²SCAN+rVV10": 0.185, "rev-vdW-DF2": 0.203, "PBEsol": 0.203, "HSE06": 0.175}, "barrier for hopping, in any other direction": {"r²SCAN+rVV10": 0.376, "rev-vdW-DF2": 0.28, "PBEsol": 0.327, "HSE06": 0.223}, "adsorption energy": {"r²SCAN+rVV10": -0.64, "rev-vdW-DF2": -0.472, "PBEsol": -0.453, "HSE06+D3(BJ)": -0.529}, "adsorption energy in a structure with a surface bond to H opened": {"r²SCAN+rVV10": 0.47, "rev-vdW-DF2": 0.698, "PBEsol": 0.57}}, "agreement_between_methods": ["The barrier for hopping spans 0.028 eV among these 4 methods, or 15% of their mean size.", "The adsorption energy spans 0.187 eV among these 4 methods, or 36% of their mean size.", "The adsorption energy in a structure with a surface bond to H opened spans 0.228 eV among these 3 methods, or 39% of their mean size.", "They agree on the sign of each energy that more than one of them gives."], "rates_per_second": {"about": "At 25, 100, 250 and 400 °C, for crossing one copy of that saddle from the site that its barrier counts from, by transition-state theory with no tunnelling or recrossing. Every method takes r²SCAN+rVV10's prefactors, which treat the adatom alone, on a held slab, as a quantum harmonic oscillator. The prefactors haven't been checked against measurements, and an error of 0.1 eV in a barrier changes a rate 49-fold at 25 °C and 5.6-fold at 400 °C.", "hopping, in the easiest direction": {"prefactor": "6.9e11, 6.9e11, 6.8e11, 6.8e11 (from vibrations of 0.7, 0.9 and 2.8 THz at the site, and 1.3 and 1.9 THz across the saddle)", "r²SCAN+rVV10": "5.1e8, 2.2e9, 1.1e10, 2.8e10", "rev-vdW-DF2": "2.5e8, 1.2e9, 7.6e9, 2.1e10", "PBEsol": "2.5e8, 1.2e9, 7.6e9, 2.1e10", "HSE06": "7.6e8, 3.0e9, 1.4e10, 3.4e10", "fastest_over_slowest": "3, 2.4, 1.9, 1.6"}, "hopping, in any other direction": {"prefactor": "1.6e12, 1.5e12, 1.5e12, 1.5e12 (from vibrations of 0.7, 0.9 and 2.8 THz at the site, and 0.8 and 1.4 THz across the saddle)", "r²SCAN+rVV10": "6.8e5, 1.3e7, 3.7e8, 2.4e9", "rev-vdW-DF2": "2.9e7, 2.6e8, 3.1e9, 1.2e10", "PBEsol": "4.6e6, 5.9e7, 1.1e9, 5.5e9", "HSE06": "2.6e8, 1.5e9, 1.1e10, 3.3e10", "fastest_over_slowest": "3.9e2, 1.2e2, 30, 14"}}, "routes_in_r²SCAN+rVV10": {"barrier for hopping, in the easiest direction": "On the corrected potential the route has 1 move, of 4.7 Å, and advances by (3.6, 3.1) Å.", "barrier for hopping, in any other direction": "On the corrected potential the route has 1 move, of 4.8 Å, and advances by (-4.5, 1.6) Å."}, "sites_and_saddles_in_r²SCAN+rVV10": {"lowest site": {"nearest_neighbours_A": "1 O at 2.33, 1 H at 2.56, 1 H at 2.73, 1 H at 2.77, 1 H at 2.94, 1 H at 3.14, 1 O at 3.23, 1 O at 3.24, 1 Al at 3.47", "height_over_the_clean_slab's_outermost_atom_A": 1.42, "most_displaced_atom_of_the_slab_but_any_H_that_keeps_its_bond": "O, by 0.05 Å", "adatom's_Bader_charge_e": -0.03, "adatom's_Hirshfeld_moment_muB": 0.79, "cell's_moment_muB": 1.0, "highest_filled_and_lowest_empty_level_at_the_sampled_k_points_from_the_vacuum_eV": {"r²SCAN+rVV10": [-4.14, -2.85], "HSE06+D3(BJ)": [-4.11, -2.53]}, "atoms_around_the_adatom_A": "Ag 0.00 0.00 0.00; O 0.34 0.38 -2.28; H -2.14 0.21 -1.40; H 1.09 1.01 -2.29; H -1.03 2.15 -1.41; H -0.03 -2.57 -1.44; H 2.42 -1.42 -1.41; O -2.24 -0.06 -2.32; O -0.41 -2.27 -2.28; Al 0.72 -1.17 -3.19; O -1.33 2.38 -2.30; O 2.25 -1.63 -2.33; Al -1.08 0.91 -3.51; H 3.52 0.56 -1.44; H 1.51 3.26 -1.41; O 3.16 0.83 -2.29; H -2.54 -2.13 -2.23; O 1.35 3.03 -2.33"}, "saddle of the hop in the easiest direction": {"energy_over_the_lowest_site_eV": 0.185, "nearest_neighbours_A": "1 H at 2.48, 1 H at 2.53, 1 H at 2.54, 1 O at 2.58, 1 O at 2.81, 1 O at 3.11, 1 H at 3.23, 1 H at 3.39, 1 O at 3.45, 1 Al at 3.86", "height_over_the_clean_slab's_outermost_atom_A": 1.39, "most_displaced_atom_of_the_slab_but_any_H_that_keeps_its_bond": "O, by 0.08 Å", "adatom's_Bader_charge_e": 0.0, "adatom's_Hirshfeld_moment_muB": 0.81, "cell's_moment_muB": 1.0, "highest_filled_and_lowest_empty_level_at_the_sampled_k_points_from_the_vacuum_eV": {"r²SCAN+rVV10": [-4.06, -2.77], "HSE06+D3(BJ)": [-4.01, -2.45]}, "adatom's_rough_share_of_the_motion_along_the_path": 0.94, "atoms_around_the_adatom_A": "Ag 0.00 0.00 0.00; H -0.69 1.92 -1.40; H 1.67 -1.15 -1.50; H -1.06 -0.56 -2.24; O 1.13 -0.76 -2.19; O -0.76 1.49 -2.26; O -1.79 -1.20 -2.24; H 0.30 -2.90 -1.38; H -3.04 0.55 -1.41; O 1.80 1.91 -2.23; Al 2.21 0.39 -3.13; O 0.16 -3.18 -2.29; H 0.58 3.65 -1.41; H 3.91 0.16 -1.38; O -3.42 0.81 -2.25"}, "saddle of the hop in another direction": {"energy_over_the_lowest_site_eV": 0.376, "nearest_neighbours_A": "1 H at 2.35, 1 H at 2.42, 1 O at 3.04, 1 O at 3.19, 1 H at 3.32, 1 O at 3.59, 1 O at 3.67, 1 Al at 3.75", "height_over_the_clean_slab's_outermost_atom_A": 1.88, "most_displaced_atom_of_the_slab_but_any_H_that_keeps_its_bond": "O, by 0.03 Å", "adatom's_Bader_charge_e": 0.03, "adatom's_Hirshfeld_moment_muB": 0.84, "cell's_moment_muB": 1.0, "highest_filled_and_lowest_empty_level_at_the_sampled_k_points_from_the_vacuum_eV": {"r²SCAN+rVV10": [-4.7, -3.44], "HSE06+D3(BJ)": [-4.69, -3.08]}, "adatom's_rough_share_of_the_motion_along_the_path": 0.95, "atoms_around_the_adatom_A": "Ag 0.00 0.00 0.00; H -1.22 -0.61 -1.91; H 1.37 0.58 -1.90; O 1.13 0.32 -2.80; O -1.56 -0.32 -2.77; H 0.83 -1.72 -2.71; O 0.08 -2.33 -2.73; O -0.81 2.32 -2.72; Al -0.41 0.81 -3.63; H -2.29 -2.55 -1.88; H 2.42 2.51 -1.91; H -0.06 2.94 -2.69"}, "structure with a surface bond to H opened": {"found": "Apart from the search, by a relaxation that began with the atom inside such a bond. Here one O–H bond has gone from 0.96 to 2.95 Å, with that H 1.59 Å from the adatom. Any other method relaxed this structure.", "nearest_neighbours_A": "1 H at 1.59, 1 O at 2.09", "height_over_the_clean_slab's_outermost_atom_A": 0.78, "most_displaced_atom_of_the_slab_but_any_H_that_keeps_its_bond": "H, by 1.97 Å, with its neighbours 1 Ag at 1.59 Å", "adatom's_Hirshfeld_moment_muB": 0.47, "atoms_around_the_adatom_A": "Ag 0.00 0.00 0.00; H -0.69 0.81 1.18; O -0.95 0.63 -1.75; O 0.97 -1.48 -1.48; H -1.34 -1.27 -1.70; O 1.62 1.12 -1.63; H 1.58 -1.98 -0.91; H 0.14 2.83 -0.78; O -2.01 -1.98 -1.65; Al 2.04 -0.39 -2.55; Al 0.19 1.64 -2.85; H 2.35 1.77 -1.58; H -3.25 -0.23 -0.81; O -0.06 3.13 -1.67; Al -2.48 1.15 -2.51; H 0.09 -3.63 -0.78; O 0.65 0.04 -3.78; H 3.75 -0.61 -0.79; O -3.64 0.02 -1.65; O 3.57 -0.87 -1.70"}}, "clean_surface": {"band_edges_on_a_Γ_centred_3x3_mesh_from_the_vacuum_eV": {"r²SCAN+rVV10": [-5.57, -0.57], "HSE06+D3(BJ)": [-6.32, -0.63]}, "the_same_at_the_k_points_of_the_adatom's_runs,_which_can_miss_the_edges": {"r²SCAN+rVV10": [-5.57, -0.57], "HSE06+D3(BJ)": [-6.32, -0.63]}}, "free_atom": {"moment_muB": {"r²SCAN+rVV10": 1.0, "rev-vdW-DF2": 1.0, "PBEsol": 1.0, "HSE06+D3(BJ)": 1.0}}, "notes_on_the_results": {"doubts": ["The search's lowest site opens no bond of the surface's caps. A separate start, with the atom inside one of the surface's bonds to H, ended with one O–H bond open, 1.11 eV higher in r²SCAN+rVV10. That is only a local minimum, and other such structures, which can be far lower, weren't sought."]}, "run_times": ["r²SCAN+rVV10 relaxation of a clean slab (154 atoms): 145 s on 16 vCPUs (AMD EPYC).", "search for sites and paths on the learned potential PET-MAD-S v1.6.0 (155 atoms): 174 s on 16 vCPUs (AMD EPYC).", "r²SCAN+rVV10 single points that steer the search in the DFT code, 22 runs (155 atoms): 75 to 208 s each on 16 vCPUs (AMD EPYC, Intel Xeon, Intel Xeon 6975P-C).", "search for sites and paths on the learned potential PET-MAD-S v1.6.0, corrected to the DFT points so far, 6 runs (155 atoms): 268 to 2,947 s each on 16 vCPUs (AMD EPYC, Intel Xeon).", "r²SCAN+rVV10 points that settle a minimum, and its search for lower states, in the DFT code, 3 runs (155 atoms): 467 to 653 s each on 16 vCPUs (AMD EPYC).", "r²SCAN+rVV10 points that settle a saddle, and its search for lower states, in the DFT code, 5 runs (155 atoms): 265 to 1,344 s each on 16 vCPUs (AMD EPYC, Intel Xeon).", "search for sites between the caps, on the learned potential PET-MAD-S v1.6.0 (155 atoms): 194 s on 16 vCPUs (AMD EPYC).", "search for sites between the caps, on the learned potential PET-OMat-S v1.0.0 (155 atoms): 709 s on 16 vCPUs (AMD EPYC).", "r²SCAN+rVV10 single point of a clean slab, with the search for lower states, in the DFT code (154 atoms): 167 s on 16 vCPUs (AMD EPYC).", "r²SCAN+rVV10 states of a free atom in the DFT code (1 atoms): 38 s on 8 vCPUs (AMD EPYC).", "r²SCAN+rVV10 single point of a clean slab, for its band edges, in the DFT code (154 atoms): 8 s on one H200.", "r²SCAN+rVV10 points that settle a minimum, and its search for lower states, in the DFT code (155 atoms): 70 s on one H100.", "rev-vdW-DF2 relaxation of a clean slab, 2 runs (154 atoms): 82 to 162 s each on 16 vCPUs (AMD EPYC, Intel Xeon).", "rev-vdW-DF2 points that settle a minimum, and its search for lower states, in the DFT code (155 atoms): 41 s on one H100.", "PBEsol relaxation of a clean slab, 2 runs (154 atoms): 75 to 232 s each on 16 vCPUs (Intel Xeon).", "PBEsol points that settle a minimum, and its search for lower states, in the DFT code (155 atoms): 47 s on one H100.", "r²SCAN+rVV10 single points for the adatom's vibrations in the DFT code, 3 runs (155 atoms): 421 to 570 s each on 16 vCPUs (AMD EPYC, AMD EPYC 9755, Intel Xeon).", "rev-vdW-DF2 single point of a clean slab, with the search for lower states, in the DFT code (154 atoms): 185 s on 16 vCPUs (Intel Xeon).", "rev-vdW-DF2 states of a free atom in the DFT code (1 atoms): 23 s on 8 vCPUs (AMD EPYC).", "rev-vdW-DF2 points that settle a minimum, and its search for lower states, in the DFT code (155 atoms): 188 s on 16 vCPUs (AMD EPYC).", "rev-vdW-DF2 points that settle a saddle, and its search for lower states, in the DFT code, 2 runs (155 atoms): 268 to 699 s each on 16 vCPUs (Intel Xeon).", "PBEsol single point of a clean slab, with the search for lower states, in the DFT code (154 atoms): 157 s on 16 vCPUs (Intel Xeon).", "PBEsol states of a free atom in the DFT code (1 atoms): 12 s on 8 vCPUs (AMD EPYC).", "PBEsol points that settle a minimum, and its search for lower states, in the DFT code (155 atoms): 237 s on 16 vCPUs (AMD EPYC).", "PBEsol points that settle a saddle, and its search for lower states, in the DFT code, 2 runs (155 atoms): 370 to 578 s each on 16 vCPUs (AMD EPYC).", "HSE06+D3(BJ) single point of a clean slab, with the search for lower states, in the DFT code (154 atoms): 50 s on one H100.", "HSE06+D3(BJ) states of a free atom in the DFT code (1 atoms): 24 s on 8 vCPUs (AMD EPYC).", "HSE06+D3(BJ) single point of a clean slab, for its band edges, in the DFT code (154 atoms): 14 s on one H100.", "HSE06+D3(BJ) single points, with the search for lower states, in the DFT code (155 atoms): 103 s on one H100."]}